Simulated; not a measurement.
{"film": "amorphous InGaZnO₄ of low density (5.53 g/cm³)", "defect": "one added H", "method": "Plane-wave PAW DFT in VASP 6.6.1, with the potentials In_d, Ga_d_GW, Zn, O and H, at 450 eV, in a periodic amorphous cell of about 72 metal atoms, made self-consistent at the one k-point (¼, ¼, ¼). Each run begins with a rough one in PBEsol, which in a charged cell gives a BRMIX warning, as it starts from neutral atoms. Every run is a single point at a structure that r²SCAN relaxed in our DFT code, in a cell that a learned potential had quenched. A defect's structure is a minimum from a search about one site. It needn't be the lowest there, nor its charge the stable one. The cell has one defect for about 100 O, and a uniform background cancels any charge. Its O are matched to the perfect film's by the least movement, which also names any vacant site, and a distance from the defect is from the nearest of that site and its H. r²SCAN and LAK are meta-GGAs, and HSE06 is a screened hybrid. A quadrupole coupling, as NMR sees it, is C_Q = eQV_zz/h, where V_zz is the largest principal value in size of the electric field gradient at the nucleus, with the atoms at rest and no spin. η is that tensor's asymmetry, from 0 to 1, and near 1 the sign of C_Q means little. Q is 2.85783 for ²H, −25.58 for ¹⁷O, 772 for ¹¹⁵In, 107 for ⁷¹Ga and 122 for ⁶⁷Zn, in mb (Pyykkö, Mol. Phys. 116, 1328, 2018), the last good to 8%. The cores are frozen, so their polarisation is left out. The atoms described are any H, any hydroxyl's O, the nearest metal to any H on metal and, where electrons are trapped, the nearby metal or pair of metals whose spheres gain most s electrons in r²SCAN. Beside an H, those must also match the metals that hold the electrons in our DFT code. If that leaves no O or no metal, the most changed one is added, which is that within 4 Å whose 1s level the defect moves most, up or down. In, Ga and Zn count as bonded to O within 2.65, 2.35 and 2.5 Å, and to H within 2.45, 2.2 and 2.25, and H to O within 1.3.", "film's_making": "The film is modelled by 8 cubic, periodic and stoichiometric cells of 168 atoms, with no surface and no hydrogen of their own. A learned potential cooled each from a melt, at 10 K/ps from 1,900 to 700 K, in a swollen box that it then released, which left it less dense, with wider voids. r²SCAN relaxed the cells to zero pressure, though a cube keeps a shear stress of about 1 GPa, and aged them: it put a vacancy (neutral, and +2) or a proton at each O, or a hydride beside each metal atom, relaxed, undid that and relaxed again, and kept any form that was over 0.04 eV lower with no O–O or metal–metal bond. A wider search can still find lower ones. A sputtered or ALD film isn't made so, and its structure may differ.", "known_errors": "Against PySCF's r²SCAN with all electrons in 11 small molecules, the gradients at In, Ga and Zn were on average 10 to 12% too small with the usual potentials, and 2 to 4% with semicore ones, which free the next s and p shells. With either they were about 4% too small at O, and 3% too large at H. In four cells of amorphous InGaZnO₄, semicore potentials raised In's by 10%, Ga's by 9% and Zn's by 4%. No value here is corrected for that. In five defects' cells with the usual potentials, a cutoff of 600 eV or four k-points moved an element's in r²SCAN by under 1% on average. No larger cell was tried, and no second code has repeated a film.", "lab_check": "Against seven measured couplings of Zn, Ga and O in crystalline oxides and hydroxides, r²SCAN's median miss was 20%, which misses our bar of 15%, LAK's 20% and HSE06's 18%. r²SCAN's were 20 to 26% too small at three Ga, 43% at the one Zn, and up to 17% too large at three O. With semicore potentials, which we tried afterwards, its median miss was 18%. We found none at In or H, or in a film.", "series": "Quadrupole couplings: added H atoms in amorphous InGaZnO₄ of low density (5.53 g/cm³)", "cell": {"name": "cell 5, site 99", "atoms_with_no_defect": "In24 Ga24 Zn24 O96", "side_Å": 13.09, "film's_density_g/cm³": 5.53}, "charge": "−1", "hydrogen_is": "a hydroxyl", "atoms_within_4_Å_of_the_defect_or_described_below,_by_their_numbers_in_this_cell,_xyz_in_Å": "H 168: 0.00 0.00 0.00; O 93: 0.88 0.29 -0.29; O 113: -1.58 0.58 -1.33; In 8: -0.24 2.25 -1.07; Ga 27: 1.55 -0.65 -1.86; Ga 29: -1.44 -1.14 -1.83; O 95: -2.09 -0.32 1.53; O 149: -0.74 2.24 1.13; Zn 51: 2.19 -0.06 1.43; O 148: -1.76 -2.34 -0.41; O 99: 0.19 -1.74 -2.49; In 17: -0.98 0.73 2.89; O 77: 1.09 1.01 2.77; Ga 44: -1.91 -2.16 1.45; In 3: -3.33 0.53 0.03; O 74: 2.97 -1.30 -0.98; O 154: -0.45 -2.31 2.52; Zn 53: 1.07 2.92 1.80; O 75: 1.38 3.38 -0.39; O 147: 2.51 -1.81 2.12; O 104: 3.62 0.98 0.54; O 135: 1.82 0.38 -3.31; In 13: -4.27 1.95 -2.29", "about_this_form": ["Its H is bonded as at charge +1, and metals nearby trap the two further electrons. Except in Ga-rich films with no In, such forms nearly always lie over their site's form at +1 in HSE06, even with the Fermi level at the conduction edge.", "The film doesn't go back once this defect is undone, so its changes include a lasting rearrangement."], "nuclei": [{"nucleus": "²H of atom 168", "is": "a hydroxyl's H", "neighbours_(and_how_many_O_each_metal_has)": "nearest O at 0.972 and 2.15 Å; its O has Ga at 1.95 Å (4 O), Zn at 2.19 Å (4 O), In at 2.39 Å (6 O)", "C_Q_MHz": {"r²SCAN": 0.277, "LAK": 0.278, "HSE06": 0.279}, "η": {"r²SCAN": 0.03, "LAK": 0.03, "HSE06": 0.03}}, {"nucleus": "¹⁷O of atom 93", "is": "a hydroxyl's O", "neighbours_(and_how_many_O_each_metal_has)": "Ga at 1.95 Å (4 O), Zn at 2.19 Å (4 O), In at 2.39 Å (6 O); H at 0.972 Å", "from_the_defect_Å": 0.97, "in_the_perfect_film": "Ga at 1.87 Å (4 O), Ga at 1.88 Å (4 O), In at 2.07 Å (5 O)", "moved_from_there_Å": 1.83, "in_the_perfect_film_in_r²SCAN": {"C_Q_MHz": 5.28, "η": 0.23}, "C_Q_MHz": {"r²SCAN": -5.98, "LAK": -6.29, "HSE06": -5.97}, "η": {"r²SCAN": 0.35, "LAK": 0.32, "HSE06": 0.35}}, {"nucleus": "¹¹⁵In of atom 13", "is": "a metal with a share of the trapped electrons", "neighbours": "O at 2.12, 2.20 and 2.20 Å; nearest metal In at 2.88 Å", "from_the_defect_Å": 5.23, "in_the_perfect_film": "O at 2.10, 2.12, 2.16, 2.19 and 2.28 Å; nearest metal Zn at 3.12 Å", "moved_from_there_Å": 0.43, "s_electrons_gained_in_r²SCAN": 0.21, "in_the_perfect_film_in_r²SCAN": {"C_Q_MHz": -187, "η": 0.75}, "C_Q_MHz": {"r²SCAN": 403, "LAK": 401, "HSE06": 421}, "η": {"r²SCAN": 0.63, "LAK": 0.68, "HSE06": 0.66}}, {"nucleus": "¹¹⁵In of atom 3", "is": "a metal with a share of the trapped electrons", "neighbours": "O at 2.08, 2.12, 2.13 and 2.22 Å; nearest metal In at 2.88 Å", "from_the_defect_Å": 3.37, "in_the_perfect_film": "O at 2.01, 2.01, 2.03, 2.23 and 2.27 Å; nearest metal In at 3.08 Å", "moved_from_there_Å": 1.39, "s_electrons_gained_in_r²SCAN": 0.05, "in_the_perfect_film_in_r²SCAN": {"C_Q_MHz": -254, "η": 0.88}, "C_Q_MHz": {"r²SCAN": -157, "LAK": -169, "HSE06": -170}, "η": {"r²SCAN": 0.53, "LAK": 0.48, "HSE06": 0.51}}], "other_atoms_within_4_Å": {"columns": "the atom (and its neighbours), its distance from the defect in Å, C_Q in MHz in the perfect film in r²SCAN, the same here in r²SCAN, LAK and HSE06, and η here in r²SCAN", "rows": ["O 113 (In2Ga) 2.15 5.70 5.44 5.11 5.61 0.64", "In 8 (6 O, was 5 O) 2.50 166 175 176 185 0.42", "Ga 27 (4 O) 2.50 12.7 -23.5 23.6 -24.6 0.99", "Ga 29 (4 O) 2.60 13.6 -15.6 -15.8 -16.6 0.74", "O 95 (In2Ga) 2.61 5.26 5.14 4.64 5.44 0.53", "O 149 (In2GaZn, was InGaZn) 2.62 -3.35 -2.60 -2.53 2.73 0.99", "Zn 51 (4 O) 2.62 30.3 24.4 25.1 24.9 0.73", "O 148 (InGa2) 2.96 5.09 4.80 4.40 5.03 0.92", "O 99 (InGa2, was In2Ga) 3.05 5.93 5.73 5.32 5.97 0.26", "In 17 (5 O, was 4 O) 3.14 -276 -188 -186 -198 0.71", "O 77 (InZn3) 3.15 -2.48 2.32 2.18 2.44 0.63", "Ga 44 (4 O) 3.23 17.9 10.1 10.1 10.6 0.37", "O 74 (GaZn2) 3.39 4.47 5.99 5.74 6.08 0.03", "O 154 (InGaZn) 3.45 4.17 4.26 3.93 4.49 0.87", "Zn 53 (5 O) 3.59 -22.6 -23.9 -24.5 -24.7 0.60", "O 75 (InZn3) 3.67 2.77 2.70 2.47 2.87 0.58", "O 147 (In2Zn) 3.75 4.85 5.13 4.74 5.42 0.30", "O 104 (GaZn3) 3.79 2.22 1.69 1.59 1.77 0.42", "O 135 (GaZn2) 3.80 4.91 5.39 5.01 5.57 0.27"]}, "run_times": ["r²SCAN ground state, with core levels and field gradients, in VASP, 2 runs (168 to 169 atoms): 653 to 709 s each on 16 vCPUs (AMD EPYC, Intel Xeon).", "LAK ground state, with core levels and field gradients, in VASP (169 atoms): 793 s on 16 vCPUs (AMD EPYC).", "HSE06 ground state, with core levels and field gradients, in VASP (169 atoms): 3,026 s on 16 vCPUs (Intel Xeon)."]}